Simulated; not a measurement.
{"title": "Selective deposition: binding and first reactions of Ru(EtCp)₂ [bis(ethylcyclopentadienyl)ruthenium] on GaN(0001), with OH on three in four of the top Ga atoms and H₂O on the rest", "notation": "A star marks what is bound to the surface. EtCp is ethylcyclopentadienyl.", "series": [{"series": "Selective deposition: Ru(EtCp)₂ [bis(ethylcyclopentadienyl)ruthenium] on each surface", "what_changes": "the surface"}, {"series": "Selective deposition: each precursor on GaN(0001), with OH on three in four of the top Ga atoms and H₂O on the rest", "what_changes": "the precursor"}], "method": {"slab": "The slab was cut from the bulk crystal, with 4 bilayers, and H on three in four of the back's N atoms, which fills its bands. The lowest 2 bilayers and those H are held. The top's arrangement is the lowest in DFT of several that annealing with the learned potential PET-MAD-S proposed. For this record DFT relaxed all but the 57 held atoms of the slab's 132 (Ga₄₈N₄₈H₂₄O₁₂), in a periodic cell of 11.01 by 11.01 Å at 120° (1.05 nm²) that is 35 Å high.", "dft": "Plane-wave PAW DFT, with a cutoff of 540 eV (around which the plane waves fade out), a 2×2 mesh of k-points shifted from Γ by 0.5 and 0.5 of a step, Gaussian smearing of 0.01 eV and a dipole correction. Each gas is one molecule in a box, at the same cutoff. Structures were converged on r²SCAN+rVV10's own forces, to 0.03 eV/Å unless a doubt says otherwise, by our optimiser, in which a learned potential only chooses the next point. Each energy is then a single point with a search for lower electronic states, magnetic ones included. The values in HSE06-D3(BJ), optB88-vdW, rev-vdW-DF2 and ωB97M-V are such single points on r²SCAN+rVV10's structures, and not those methods' own minima or saddles. ωB97M-V was run only where r²SCAN+rVV10 gives the slab a gap of over 1.2 eV in all the states concerned.", "search_for_poses": "Poses of the whole molecule were proposed by the learned potential PET-MAD-S 1.6.0 and another learned potential, from 240 starts and by brief heating. DFT relaxed 7 of the lowest. The bound state is the lowest that stayed whole, of those and of the reactions' own starts, and a lower one may exist.", "search_for_reactions": "The sorts of reaction were chosen by rule, from the molecule's groups and the face's sites. Each was searched with the potential PET-MAD (PET-MAD-S 1.6, learned from r²SCAN without spin), with D3(BJ) added, from many docked starts at a few sites of each kind and from the lowest poses, by climbing from half-made bonds and by driving them. A second search with a learned potential proposed further paths. DFT followed the likeliest paths of the likeliest sorts, going by their tops and by how firmly their products are held. A product is its own path's, and a lower one may lie at another site. A saddle has a negative curvature in DFT, and was followed down on both sides. No barrier was searched for between the gas, the bound state and a path's own start. A lower path, or another reaction altogether, may exist.", "warnings": "The optimiser's points go through the program's interface for dynamics, which can warn of a trajectory's energy whenever the search jumps to an unrelated structure. A real change of electronic state at a given structure shows against its single point, and is then listed as a doubt.", "states": "All of these are r²SCAN+rVV10's, unless a key names another method. An atom's number is its place in the cell, and a bonded neighbour is any atom within about 1.3 times the sum of the covalent radii, which at a saddle can be a mere contact. Energies count from the surface before the step, with any arriving gas far away. An imaginary wavenumber is from DFT's curvature along a direction that the optimiser's model gave, so its size is a lower limit. A slab's gap and edges are those of the whole thin slab at its k-points, surface states and underside included, so they aren't the material's own. Those points omit Γ, so they can overstate even the slab's gap, and serve only to compare states. Where a molecule has no bound empty level, its LUMO is a state of its box. The dipole is the whole cell's, and is positive where its positive end is on top. Lists of vibrations hold the other atoms still, and so can give a smaller imaginary one. Positions are those of the molecule and the atoms that hold it, with the vacuum along +z."}, "known_errors": ["This method's transition states missed our check against measurements: r²SCAN+rVV10 put 18 of 19, mostly of small molecules on silicon and metals, lower against the gas than experiments do, and was off by 0.38 eV on average (76% of their mean size, or 3.7 decades in a rate at 250 °C), and rev-vdW-DF2 by 0.30 eV (59%). A second check judged r²SCAN+rVV10's mean errors by pass marks that we fixed beforehand. Its measurements are mostly of small molecules, and its desorptions mostly of weakly bound ones, near 200 K. The 55 free-energy barriers to desorption from metals were 22% off, mostly too high, which passes, but is no better than guessing one value for all (rev-vdW-DF2 was 30% off, mostly too low, and misses). Without Au and Ag r²SCAN+rVV10's error is 32%, which would miss. The 31 on bare oxides and graphite were 18% off, which passes (rev-vdW-DF2 was 29% off, and misses). The 20 prefactors of desorption were 1.5 decades off, mostly too high, which only just passes, but is no better than guessing one value for all. The 16 free-energy barriers to a first reaction on metals were 26% off, mostly too low, which misses (rev-vdW-DF2 was 26% off, mostly too low, and misses). The 14 free-energy barriers to a layer's decomposition on metals were 51% off, mostly too high, which misses, and is no better than guessing one value for all (rev-vdW-DF2 was 50% off, and misses). The worst was four times too high, in a perfect layer that left its fragments no free site, and 3 more layers gave no value. The 10 chances that a precursor reacts at a collision were 4.2 decades off, too high in 8, which misses, and is no better than guessing one value for all (rev-vdW-DF2 was 4.0 decades off, too high in 8, and misses). About half of those references are our estimates from the dose that saturates a face, whereas the calculation is for its best site. The 12 chances that H₂ or CH₄ reacts at a collision with a metal were 1.6 decades off, too high in 12, which passes (rev-vdW-DF2 was 1.0 decades off, too high in 10, and passes). The 43 full layers' densities were 27% off, which misses. On metals the outcome was right for 42 of 43 molecules that react on heating, and 18 of 27 that leave whole, which misses. Another 5 of its slowest cases hadn't ended. No rate was checked for a precursor of Mo, Ru or Hf, on a native oxide, or for any precursor on a layer.", "In r²SCAN+rVV10, 39 bound states moved by 0.02 eV on average (1% of the binding), and by 0.2 eV at most. The tops of 34 fastest reactions moved by 0.11 eV (11% of the barrier): four were lower by 0.1 to 0.5 eV, and three were higher, the worst by 0.8 and 1.2 eV. Once a slower reaction's top fell by 0.5 eV, which made it the fastest. Both searches share their potentials and their rules for sites, so they can miss the same path.", "Outside the rates, energies are electronic ones, extrapolated to no smearing, with no zero-point, thermal or entropy terms and no spin–orbit coupling. They hold for this slab and coverage, and the slab's size wasn't varied for this case.", "The face is one ideal slab, without steps, defects or impurities other than any that its description names, and it carries one such molecule in each cell.", "These are calculated steps on ideal slabs, and no forecast of whether or where a film grows, even where the methods agree. A rule that we built on such steps called 22 of 50 published cases of selective deposition rightly (44%), where always saying “no selectivity” gets 25.", "The GaN slab isn't in its lowest form. The values here count from the slab as it was prepared, unless they say otherwise."], "doubts": ["The slab is undoped, so the field of the crystal's spontaneous polarisation isn't screened by carriers."], "binding": {"value": {"quantity": "adsorption energy, which is negative where it binds. With its sign turned it's the barrier to desorption, if none lies in the way of adsorption", "eV": {"r²SCAN+rVV10": -0.84, "HSE06-D3(BJ)": -0.85, "optB88-vdW": -1.0, "rev-vdW-DF2": -0.68, "ωB97M-V": -0.88}, "agreement": "The slab's 5 methods with dispersion agree on the sign, and span 0.32 eV, or 38% of r²SCAN+rVV10's value."}, "relaxed_poses_above_the_lowest_in_r²SCAN+rVV10_eV": "0.00, 0.05, 0.06, 0.07, 0.07, 0.08, 0.10. These are the relaxations' own energies, before any search for a lower magnetic state.", "held_by": "no bond or hydrogen bond, going by distances", "shortest_distances_Å": {"its H to the face's H": 2.07}, "states": {"the surface alone": {"bonded_neighbours_Å": {"O117": "H118 0.97, Ga90 1.85", "H128": "O127 0.96"}, "bader_charges_e": {"O117": -1.26, "H128": 0.58}, "gap_eV": {"r²SCAN+rVV10": 3.03, "HSE06-D3(BJ)": 3.76}, "band_edges_from_the_vacuum_eV": {"r²SCAN+rVV10": {"highest_filled": -6.6, "lowest_empty": -3.56}, "HSE06-D3(BJ)": {"highest_filled": -7.2, "lowest_empty": -3.44}}, "dipole_e_Å": -1.27}, "the free molecule": {"bonded_neighbours_Å": {"Ru133": "10 C at 2.18 to 2.19", "H157": "C150 1.08"}, "bader_charges_e": {"Ru133": 0.66, "H157": 0.04}, "homo_lumo_gap_eV": {"r²SCAN+rVV10": 4.27, "HSE06-D3(BJ)": 5.01}}, "the bound molecule": {"bonded_neighbours_Å": {"O117": "H118 0.97, Ga90 1.85", "H128": "O127 0.96", "Ru133": "10 C at 2.18 to 2.20", "H157": "C150 1.08"}, "bader_charges_e": {"O117": -1.26, "H128": 0.58, "Ru133": 0.65, "H157": 0.06, "sum over the atoms from the gas": 0.02}, "gap_eV": {"r²SCAN+rVV10": 1.37, "HSE06-D3(BJ)": 2.19}, "dipole_e_Å": -1.12}}, "vibrations": {"method": "r²SCAN+rVV10, harmonic, with imaginary wavenumbers written as negative", "moving_atoms": "C14H18Ru", "zero_point_energy_less_the_reactants_eV": 0.02, "wavenumbers_per_cm": [3234, 3234, 3226, 3222, 3212, 3207, 3205, 3173, 3104, 3102, 3097, 3090, 3058, 3030, 3026, 3017, 3013, 2987, 1502, 1499, 1492, 1489, 1483, 1481, 1471, 1468, 1416, 1415, 1401, 1397, 1393, 1386, 1384, 1374, 1334, 1329, 1288, 1282, 1255, 1243, 1231, 1218, 1098, 1078, 1076, 1069, 1060, 1059, 1056, 1051, 1033, 1026, 992, 976, 918, 911, 906, 899, 884, 869, 858, 849, 835, 831, 824, 812, 791, 790, 683, 631, 620, 609, 600, 589, 481, 467, 429, 415, 390, 376, 358, 337, 272, 256, 235, 210, 190, 166, 136, 112, 92, 79, 68, 63, 59, 46, 27, 23, 14]}, "positions_Å": "Ga90 -0.95 11.11 15.39; O117 -1.29 11.15 17.20; H118 -1.27 10.24 17.55; O127 2.22 12.92 17.20; H128 1.58 12.53 17.82; Ru133 1.27 9.37 20.88; C134 0.54 7.65 22.01; C135 -0.16 7.71 20.76; C136 -1.64 7.75 20.56; C137 -2.24 6.35 20.45; C138 0.83 7.57 19.73; C139 2.11 7.43 20.33; C140 1.93 7.49 21.75; H141 0.08 7.72 22.98; H142 -2.10 8.30 21.38; H143 -1.86 8.31 19.64; H144 -1.77 5.80 19.62; H145 -3.31 6.39 20.26; H146 -2.07 5.77 21.36; H147 0.62 7.55 18.67; H148 3.05 7.31 19.80; H149 2.72 7.42 22.49; C150 0.89 11.27 19.86; C151 0.32 11.34 21.18; C152 -1.10 11.65 21.54; C153 -2.08 11.54 20.39; C154 1.40 11.17 22.11; C155 2.61 11.01 21.38; C156 2.30 11.06 19.99; H157 0.32 11.35 18.94; H158 -1.40 10.99 22.36; H159 -1.13 12.67 21.95; H160 -2.06 10.54 19.95; H161 -1.83 12.25 19.60; H162 -3.10 11.75 20.72; H163 1.29 11.18 23.18; H164 3.59 10.87 21.81; H165 3.00 10.95 19.18"}, "reactions": [{"sort": "exchange of its EtCp with the face's O–H", "equation": "O–H* + Ru(EtCp)₂ → O–Ru(EtCp)* + EtCpH", "reacting_bonds": {"where_the_path's_search_began": "at an OH₂ bonded to one Ga, with that group's own hydrogen, from a start that also touches an OH bonded to one Ga", "bonds_to_form": ["H121–C150", "Ru133–O120"], "bonds_to_break": ["O120–H121"], "pairs_that_the_search_drew_together": ["Ru133–O129"], "bonds_free_to_break_or_stay": ["Ru133–C150", "Ru133–C151", "Ru133–C154", "Ru133–C155", "Ru133–C156"]}, "outcome": "One saddle was found on the path.", "doubts": ["Some of these results are doubtful; see the notes after them."], "values": [{"quantity": "barrier, from the bound molecule to the highest saddle", "eV": {"r²SCAN+rVV10": 2.4, "HSE06-D3(BJ)": 2.63, "optB88-vdW": 2.27, "rev-vdW-DF2": 2.41}, "agreement": "The slab's 4 methods with dispersion span 0.36 eV, or 15% of r²SCAN+rVV10's value."}, {"quantity": "energy of the highest saddle, from the reactants apart", "eV": {"r²SCAN+rVV10": 1.56, "HSE06-D3(BJ)": 1.78, "optB88-vdW": 1.27, "rev-vdW-DF2": 1.74}, "agreement": "The slab's 4 methods with dispersion agree on the sign, and span 0.51 eV, or 33% of r²SCAN+rVV10's value."}, {"quantity": "reaction energy with all the products on the surface, from the reactants apart", "eV": {"r²SCAN+rVV10": 0.76, "HSE06-D3(BJ)": 0.93, "optB88-vdW": 0.55, "rev-vdW-DF2": 0.98}, "agreement": "The slab's 4 methods with dispersion agree on the sign, and span 0.43 eV, or 57% of r²SCAN+rVV10's value."}, {"quantity": "reaction energy with the by-product in the gas, from the reactants apart", "eV": {"r²SCAN+rVV10": 0.72, "HSE06-D3(BJ)": 0.77, "optB88-vdW": 0.58, "rev-vdW-DF2": 0.89}, "agreement": "The slab's 4 methods with dispersion agree on the sign, and span 0.31 eV, or 43% of r²SCAN+rVV10's value."}], "states": [{"state": "the path's start", "is": "a minimum", "energy_eV": -0.53, "lengths_Å": {"H121–C150": 2.57, "Ru133–O120": 3.8, "O120–H121": 0.97, "Ru133–O129": 4.96, "Ru133–C150": 2.2, "Ru133–C151": 2.21, "Ru133–C154": 2.18, "Ru133–C155": 2.17, "Ru133–C156": 2.18}, "bonded_neighbours_Å": {"O120": "H121 0.97, H130 1.06, Ga91 1.93", "H121": "O120 0.97", "O129": "H107 0.97, Ga95 1.82", "Ru133": "10 C at 2.17 to 2.21", "C150": "H157 1.08, C156 1.43, C151 1.43, Ru133 2.20", "C151": "C154 1.43, C150 1.43, C152 1.50, Ru133 2.21", "C154": "H163 1.08, C155 1.43, C151 1.43, Ru133 2.18", "C155": "H164 1.08, C156 1.43, C154 1.43, Ru133 2.17", "C156": "H165 1.08, C155 1.43, C150 1.43, Ru133 2.18"}, "bader_charges_e": {"O120": -1.29, "H121": 0.64, "O129": -1.25, "Ru133": 0.63, "C150": -0.14, "C151": -0.09, "C154": -0.12, "C155": -0.11, "C156": -0.13, "sum over the atoms from the gas": 0.02}, "gap_eV": {"r²SCAN+rVV10": 1.34, "HSE06-D3(BJ)": 2.15}, "dipole_e_Å": -1.13}, {"state": "the saddle", "is": "a saddle", "energy_eV": 1.56, "lengths_Å": {"H121–C150": 1.09, "Ru133–O120": 2.41, "O120–H121": 2.64, "Ru133–O129": 4.81, "Ru133–C150": 2.93, "Ru133–C151": 3.04, "Ru133–C154": 2.67, "Ru133–C155": 2.17, "Ru133–C156": 2.23}, "angles_deg": {"O120–H121–C150": 118, "Ru133–C150–H121": 87, "H121–O120–Ru133": 75, "C150–Ru133–O120": 75, "C151–Ru133–O120": 96, "C154–Ru133–O120": 122, "C155–Ru133–O120": 122, "C156–Ru133–O120": 85}, "imaginary_wavenumber_per_cm": 29, "bonded_neighbours_Å": {"O120": "H130 0.99, Ga91 1.91", "H121": "C150 1.09", "O129": "H107 0.98, Ga95 1.83", "Ru133": "C140 2.09, C139 2.11, C134 2.13, C155 2.17, C138 2.19, C135 2.21, C156 2.23", "C150": "H121 1.09, H157 1.10, C151 1.50, C156 1.50", "C151": "C154 1.36, C152 1.49, C150 1.50", "C154": "H163 1.08, C151 1.36, C155 1.46", "C155": "H164 1.08, C156 1.41, C154 1.46, Ru133 2.17", "C156": "H165 1.08, C155 1.41, C150 1.50, Ru133 2.23"}, "bader_charges_e": {"O120": -1.25, "H121": 0.08, "O129": -1.28, "Ru133": 0.82, "C150": 0.04, "C151": -0.05, "C154": -0.08, "C155": -0.11, "C156": -0.14}, "gap_eV": {"r²SCAN+rVV10": 2.08, "HSE06-D3(BJ)": 2.87}, "dipole_e_Å": -0.45}, {"state": "the path's end", "is": "a minimum", "energy_eV": 0.76, "lengths_Å": {"H121–C150": 1.09, "Ru133–O120": 2.21, "O120–H121": 4.32, "Ru133–O129": 4.95, "Ru133–C150": 3.32, "Ru133–C151": 3.75, "Ru133–C154": 3.24, "Ru133–C155": 2.22, "Ru133–C156": 2.2}, "bonded_neighbours_Å": {"O120": "H130 0.99, Ga91 1.88, Ru133 2.21", "H121": "C150 1.09", "O129": "H107 0.97, Ga95 1.83", "Ru133": "C134 2.11, C135 2.13, C140 2.16, C156 2.20, C138 2.21, C139 2.22, C155 2.22, O120 2.21, O117 2.38", "C150": "H121 1.09, H157 1.10, C151 1.50, C156 1.51", "C151": "C154 1.35, C152 1.49, C150 1.50", "C154": "H163 1.08, C151 1.35, C155 1.46", "C155": "H164 1.08, C156 1.42, C154 1.46, Ru133 2.22", "C156": "H165 1.08, C155 1.42, C150 1.51, Ru133 2.20"}, "bader_charges_e": {"O120": -1.25, "H121": 0.02, "O129": -1.25, "Ru133": 0.92, "C150": 0.02, "C151": -0.05, "C154": -0.04, "C155": -0.16, "C156": -0.15}, "gap_eV": {"r²SCAN+rVV10": 1.78, "HSE06-D3(BJ)": 2.67}, "dipole_e_Å": -0.67, "other_bonds_since_the_reactants": "O117–Ru133 formed"}, {"state": "the surface after the step", "is": "a minimum", "lengths_Å": {"Ru133–O120": 2.21, "Ru133–O129": 4.05}, "bonded_neighbours_Å": {"O120": "H130 0.98, Ga91 1.85, Ru133 2.21", "O129": "H107 0.97, Ga95 1.83", "Ru133": "C140 2.09, C139 2.09, C138 2.10, C134 2.10, C135 2.11, O120 2.21, O117 2.25, O127 2.25"}, "bader_charges_e": {"O120": -1.26, "O129": -1.26, "Ru133": 0.92}, "gap_eV": {"r²SCAN+rVV10": 1.19, "HSE06-D3(BJ)": 2.05}, "band_edges_from_the_vacuum_eV": {"r²SCAN+rVV10": {"highest_filled": -4.56, "lowest_empty": -3.36}, "HSE06-D3(BJ)": {"highest_filled": -5.28, "lowest_empty": -3.23}}, "dipole_e_Å": -1.15, "other_bonds_since_the_reactants": "O117–Ru133 and O127–Ru133 formed"}, {"state": "the leaving gas", "is": "a molecule of C₇H₁₀", "lengths_Å": {"H121–C150": 1.1}, "bonded_neighbours_Å": {"H121": "C150 1.10", "C150": "H121 1.10, H157 1.10, C156 1.50, C151 1.50", "C151": "C154 1.35, C152 1.49, C150 1.50", "C154": "H163 1.08, C151 1.35, C155 1.46", "C155": "H164 1.08, C156 1.35, C154 1.46", "C156": "H165 1.08, C155 1.35, C150 1.50"}, "bader_charges_e": {"H121": 0.02, "C150": 0.01, "C151": -0.04, "C154": -0.05, "C155": -0.04, "C156": -0.05}, "homo_lumo_gap_eV": {"r²SCAN+rVV10": 3.97, "HSE06-D3(BJ)": 4.78}}], "vibrations_at_its_top": {"method": "r²SCAN+rVV10, harmonic, with imaginary wavenumbers written as negative", "moving_atoms": "C14H21O2Ru", "zero_point_energy_less_the_reactants_eV": 0.04, "wavenumbers_per_cm": [3452, 3270, 3266, 3241, 3223, 3207, 3190, 3177, 3166, 3138, 3110, 3106, 3100, 3096, 3057, 3047, 3025, 3024, 3011, 2997, 2980, 1595, 1506, 1500, 1496, 1492, 1486, 1479, 1462, 1443, 1417, 1403, 1402, 1394, 1390, 1384, 1382, 1339, 1335, 1299, 1287, 1278, 1276, 1247, 1247, 1230, 1181, 1134, 1106, 1093, 1089, 1087, 1076, 1070, 1064, 1057, 1032, 1016, 997, 980, 967, 954, 933, 924, 909, 891, 888, 877, 867, 845, 836, 826, 791, 790, 782, 772, 734, 626, 620, 609, 599, 579, 539, 507, 478, 444, 435, 405, 376, 369, 362, 312, 294, 290, 279, 244, 236, 221, 220, 194, 193, 186, 153, 112, 106, 100, 84, 74, 67, 63, 47, 25, 13, -85]}, "positions_Å": {"the saddle": "Ga91 4.58 4.80 15.56; Ga95 7.39 6.36 15.37; H107 8.45 5.92 17.38; O120 4.30 5.05 17.43; H121 5.80 7.00 18.37; O129 7.78 6.58 17.14; H130 3.40 5.46 17.44; Ru133 4.19 4.83 19.83; C134 3.22 4.30 21.65; C135 2.19 4.78 20.76; C136 1.26 5.93 20.96; C137 1.37 6.60 22.33; C138 2.20 3.94 19.62; C139 3.24 2.96 19.77; C140 3.85 3.16 21.04; H141 3.46 4.73 22.61; H142 1.42 6.66 20.16; H143 0.24 5.56 20.82; H144 1.14 5.89 23.13; H145 0.68 7.44 22.40; H146 2.38 6.98 22.50; H147 1.59 4.09 18.75; H148 3.52 2.19 19.06; H149 4.64 2.56 21.47; C150 6.22 6.89 19.36; C151 5.42 7.54 20.44; C152 4.96 8.96 20.37; C153 3.43 9.09 20.29; C154 5.25 6.66 21.46; C155 5.85 5.37 21.11; C156 6.33 5.46 19.80; H157 7.22 7.36 19.31; H158 5.31 9.50 21.25; H159 5.41 9.45 19.51; H160 2.96 8.77 21.22; H161 3.03 8.47 19.49; H162 3.14 10.12 20.09; H163 4.76 6.87 22.40; H164 6.08 4.60 21.83; H165 6.98 4.74 19.31", "the surface after the step": "Ga91 4.59 4.78 15.36; Ga95 7.35 6.33 15.39; H107 6.82 5.73 17.62; O120 4.62 4.71 17.21; O129 7.52 6.26 17.22; H130 3.82 5.16 17.54; Ru133 5.33 3.14 18.60; C134 6.19 3.98 20.32; C135 4.77 4.18 20.34; C136 4.04 5.49 20.40; C137 4.91 6.70 20.10; C138 4.13 2.89 20.30; C139 5.17 1.89 20.26; C140 6.43 2.56 20.28; H141 6.94 4.75 20.36; H142 3.19 5.46 19.71; H143 3.61 5.58 21.40; H144 5.70 6.81 20.84; H145 4.31 7.62 20.12; H146 5.36 6.63 19.11; H147 3.06 2.72 20.33; H148 5.02 0.82 20.22; H149 7.40 2.08 20.23"}, "notes_on_the_results": {"doubts": ["Another proposed path, which might be lower, came to nothing in DFT. The path has a hump, at which no saddle was found."]}}], "rates": {"about": "Rates are by transition-state theory, from each named method's energies on r²SCAN+rVV10's structures, with a value for each temperature. The spread is the range of the methods' logarithms. rev-vdW-DF2 and optB88-vdW are close kin, so their agreement shows little. Gases are ideal, with their translation, rigid rotation, symmetry number and spin. Calculated vibrations are r²SCAN+rVV10's harmonic ones, of the whole molecule and of the surface's light atoms that it engages. A small imaginary one counts as real, and any under 50 cm⁻¹ is raised to that. Every site is taken to cover 0.2 nm², to match the calculated one, to ignore its neighbours and to trap each molecule that strikes it while it's empty. Desorption follows from that by detailed balance. “At once” marks a constant over kT/h, about 10¹³ s⁻¹, where this theory fails and no spread is given. A reaction's rate is how fast an unreacted site is converted for good, if that were its only reaction. A product can fall back until its by-product leaves, or until a further step uses it up, which is assumed to take a second. Only the time that a site spends unreacted is counted, so a rate can exceed that step's. The rate includes the wait for a molecule, so it can't exceed the collisions, and methods that all reach that limit may still differ on the barrier. Tunnelling, other conformers and a weakly bound molecule's free gliding are left out, so the spread isn't the whole error. These are single steps on an ideal face, and not rates of growth.", "celsius": [150, 250, 350, 450], "gas_pressure_Pa": 10, "log10_collisions_with_a_site_per_second": [4.2, 4.1, 4.1, 4.1], "the_whole_molecule": {"vibrations": "calculated", "entropy_of_adsorption_J_per_mol_K_at_250_C_and_1_bar": -185, "desorption": {"log10_prefactor_per_second_at_250_C": 17.6, "arrhenius_activation_energy_eV_at_250_C": {"r²SCAN+rVV10": 0.72, "rev-vdW-DF2": 0.56, "optB88-vdW": 0.88, "HSE06-D3(BJ)": 0.73, "ωB97M-V": 0.76}, "log10_rate_constant_per_second": {"r²SCAN+rVV10": [9.0, 10.6, 11.7, 12.5], "rev-vdW-DF2": [10.9, 12.2, 13.0, "at once"], "optB88-vdW": [7.1, 9.1, 10.5, 11.4], "HSE06-D3(BJ)": [8.9, 10.5, 11.7, 12.4], "ωB97M-V": [8.5, 10.3, 11.4, 12.3], "spread": [3.8, 3.1, 2.5, null]}}, "log10_share_of_sites_taken_if_it_did_not_react": {"r²SCAN+rVV10": [-4.8, -6.5, -7.6, -8.4], "rev-vdW-DF2": [-6.7, -8.1, -8.9, -9.6], "optB88-vdW": [-2.9, -5.0, -6.4, -7.4], "HSE06-D3(BJ)": [-4.7, -6.4, -7.6, -8.4], "ωB97M-V": [-4.3, -6.1, -7.3, -8.2], "spread": [3.8, 3.1, 2.5, 2.2]}}, "reactions": [{"equation": "O–H* + Ru(EtCp)₂ → O–Ru(EtCp)* + EtCpH", "vibrations": "calculated", "over_its_transition_state_from_the_bound_molecule": {"log10_prefactor_per_second_at_250_C": 12.3, "arrhenius_activation_energy_eV_at_250_C": {"r²SCAN+rVV10": 2.42, "rev-vdW-DF2": 2.43, "optB88-vdW": 2.29, "HSE06-D3(BJ)": 2.65}, "log10_rate_constant_per_second": {"r²SCAN+rVV10": [-16.6, -11.1, -7.3, -4.6], "rev-vdW-DF2": [-16.7, -11.2, -7.4, -4.7], "optB88-vdW": [-15.0, -9.8, -6.2, -3.7], "HSE06-D3(BJ)": [-19.3, -13.3, -9.2, -6.2], "spread": [4.3, 3.5, 3.0, 2.5]}}, "log10_reverse_rate_constant_per_second": {"r²SCAN+rVV10": [3.0, 4.9, 6.1, 7.0], "rev-vdW-DF2": [3.6, 5.3, 6.5, 7.3], "optB88-vdW": [3.9, 5.6, 6.7, 7.5], "HSE06-D3(BJ)": [2.4, 4.4, 5.7, 6.7], "spread": [1.5, 1.2, 1.0, 0.8]}, "log10_chance_that_a_colliding_molecule_reacts_before_it_leaves": {"r²SCAN+rVV10": [-25.5, -21.7, -19.0, -17.1], "rev-vdW-DF2": [-27.6, -23.4, -20.5, -18.3], "optB88-vdW": [-22.1, -18.9, -16.7, -15.1], "HSE06-D3(BJ)": [-28.2, -23.8, -20.8, -18.6], "spread": [6.1, 4.9, 4.1, 3.5]}, "log10_rate_per_site_per_second": {"r²SCAN+rVV10": [-21.4, -17.6, -14.9, -13.0], "rev-vdW-DF2": [-23.4, -19.2, -16.4, -14.3], "optB88-vdW": [-17.9, -14.8, -12.6, -11.0], "HSE06-D3(BJ)": [-24.0, -19.7, -16.7, -14.6], "spread": [6.1, 4.9, 4.1, 3.6]}}]}, "run_times": ["placing of the adsorbate's starts, by geometry alone: 7 s on 4 vCPUs (AMD EPYC).", "relaxations with a learned potential, and not DFT, 2 runs (165 atoms): 3 to 57 s each on one shared H100.", "anneals by molecular dynamics, and relaxations with a learned potential, and not DFT, 2 runs (148 to 165 atoms): 34 to 64 s each on one shared H100.", "search for poses with the learned potential PET-MAD-S 1.6.0 and D3 (165 atoms): 1,803 s on 16 vCPUs (Intel Xeon).", "r²SCAN+rVV10 relaxation, with the learned potential PET-MAD choosing the steps, 11 runs (132 to 165 atoms): 104 to 1,232 s each on 16 vCPUs (AMD EPYC, Intel Xeon).", "r²SCAN+rVV10 single point, with a search for lower electronic states, 8 runs (132 to 165 atoms): 188 to 940 s each on 16 vCPUs (AMD EPYC, Intel Xeon).", "r²SCAN+rVV10 relaxation of a molecule in the DFT code, with the learned potential PET-MAD choosing the steps, 2 runs (33 atoms): 48 to 336 s each on 16 vCPUs (AMD EPYC).", "r²SCAN+rVV10 single point of a molecule in the DFT code, with a search for lower electronic states (33 atoms): 36 s on 16 vCPUs (AMD EPYC).", "search for the step's paths with the learned potential PET-MAD and D3(BJ) (165 atoms): 10,601 s on 16 vCPUs (AMD EPYC).", "first guesses at the step's saddles with the learned potential PET-MAD and D3(BJ) (165 atoms): 621 s on 16 vCPUs (AMD EPYC).", "searches for saddles and their ends with a learned potential, and not DFT, 3 runs (165 atoms): 38 to 498 s each on one shared H100.", "turning groups about their bonds, with no energies: 3 s on 4 vCPUs (AMD EPYC).", "checks of the proposed structures with the learned potential PET-MAD and D3(BJ) (165 atoms): 478 s on 8 vCPUs (Intel Xeon).", "r²SCAN+rVV10 search for saddles and their ends in the DFT code, with the learned potential PET-MAD choosing the steps (165 atoms): 27,248 s on 32 vCPUs (Intel Xeon).", "r²SCAN+rVV10 relaxation of a molecule in the DFT code, with the learned potential PET-MAD choosing the steps (17 atoms): 43 s on 8 vCPUs (Intel Xeon).", "r²SCAN+rVV10 single point of a molecule in the DFT code, with a search for lower electronic states (17 atoms): 96 s on 8 vCPUs (Intel Xeon).", "rev-vdW-DF2 single point of a molecule in the DFT code, with a search for lower electronic states (33 atoms): 32 s on 16 vCPUs (AMD EPYC).", "optB88-vdW single point of a molecule in the DFT code, with a search for lower electronic states (33 atoms): 22 s on 16 vCPUs (AMD EPYC).", "HSE06-D3(BJ) single point of a molecule in the DFT code, with a search for lower electronic states (33 atoms): 10 s on one H200.", "rev-vdW-DF2 single point of a molecule in the DFT code, with a search for lower electronic states (17 atoms): 26 s on 8 vCPUs (AMD EPYC).", "optB88-vdW single point of a molecule in the DFT code, with a search for lower electronic states (17 atoms): 26 s on 8 vCPUs (AMD EPYC).", "HSE06-D3(BJ) single point of a molecule in the DFT code, with a search for lower electronic states (17 atoms): 39 s on 8 vCPUs (AMD EPYC).", "rev-vdW-DF2 single point, with a search for lower electronic states, 2 runs (132 to 165 atoms): 246 to 508 s each on 16 vCPUs (Intel Xeon).", "optB88-vdW single point, with a search for lower electronic states, 2 runs (132 to 165 atoms): 155 to 627 s each on 16 vCPUs (AMD EPYC, Intel Xeon).", "HSE06-D3(BJ) single point, with a search for lower electronic states, 2 runs (132 to 165 atoms): 1,238 to 2,780 s each on 16 vCPUs (AMD EPYC, Intel Xeon).", "rev-vdW-DF2 single points on 4 structures in the DFT code, with a search for lower electronic states (165 atoms): 2,029 s on 16 vCPUs (Intel Xeon).", "optB88-vdW single points on 4 structures in the DFT code, with a search for lower electronic states (165 atoms): 2,098 s on 16 vCPUs (Intel Xeon).", "a run of the DFT code that needed more memory, 3 runs (132 to 165 atoms): 3,179 to 5,332 s each on 16 vCPUs (Intel Xeon).", "HSE06-D3(BJ) single points on 4 structures in the DFT code, with a search for lower electronic states (165 atoms): 8,654 s on 32 vCPUs (Intel Xeon).", "r²SCAN+rVV10 force constants by finite differences in the DFT code, 14 runs (33 to 165 atoms): 987 to 7,347 s each on 16 vCPUs (AMD EPYC, Intel Xeon).", "ωB97M-V single point, with a search for lower electronic states, 2 runs (132 to 165 atoms): 2,200 to 3,647 s each on 32 vCPUs (Intel Xeon).", "ωB97M-V single point of a molecule in the DFT code, with a search for lower electronic states (33 atoms): 20 s on one H200.", "r²SCAN+rVV10 force constants by finite differences in the DFT code (17 atoms): 427 s on 8 vCPUs (AMD EPYC)."]}